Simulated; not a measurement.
{"formula": "Ba2Pd6CuP", "space_group": "R-3m", "property": "orbital make-up of the electronic states", "method": {"name": "r²SCAN, with Löwdin's projections of the states", "program": "our DFT code", "known_error": "In our tests on 61 crystals, our DFT code and VASP agreed within 0.05 eV on a centre and 1 point on a share nine times in ten, but another choice of orbitals often changes a share by 10 to 60% of itself, and typically moves a centre by 0.1 eV, or by 0.3 for an early metal's d and 0.7 for a metal's p."}, "notes": ["Our DFT code projects the states on free atoms' orbitals, made orthogonal by Löwdin's method, and our own script averages over energy, so counts and shares are approximate.", "A shell's centre is the mean energy of the middle 80% of its filled states, over all its element's atoms, and its marks are the means around their 10% and 90% points. Its count includes its share of the bonds, so a formally empty shell has one too.", "Energies are from the Fermi level, and states are counted down to −12 eV, or −17 for Ba 5p and P 3p. A shell may have gaps between its marks, so its centre is a mean and needn't be a level. Weight in a distant band can pull a mark far out, and the centre too.", "Densities of states are of both spins, and are converged to about 5%, except beside narrow peaks and in dips. Those at the Fermi level are averaged over about 0.1 eV, so beside a steep edge they take in its tail.", "The rest of the states lies in shells that aren't named, such as most elements' outer s, or in no orbital, as between the atoms. Most metals' empty p shells aren't projected on, so their neighbours' counts and shares take in part of that weight.", "The empty d shell of Ba is projected on for the shares, and not for the counts.", "The d shell of Ba is wide enough to take in part of the neighbours' states, so its weight at the Fermi level can be too high.", "These states are calculated without spin–orbit coupling, which would split Ba 5p."], "structure": {"cell": {"a": 6.835, "c": 15.269}, "sites": [["Ba", "6c", 0, 0, 0.2082], ["Pd", "18h", 0.1351, 0.8649, 0.6136], ["Cu", "3a", 0, 0, 0], ["P", "3b", 0, 0, 0.5]], "relaxed_in": "r²SCAN", "starting_structure": "a calculated one from the Alexandria database"}, "values": {"filled_shells": {"Ba 5p": {"electrons_per_atom": 6.0, "centre_eV": -13.57, "lower_mark_eV": -13.8, "upper_mark_eV": -12.9}, "Pd 4d": {"electrons_per_atom": 9.4, "centre_eV": -2.82, "lower_mark_eV": -4.5, "upper_mark_eV": -1.4}, "Cu 3d": {"electrons_per_atom": 9.8, "centre_eV": -2.66, "lower_mark_eV": -4.0, "upper_mark_eV": -1.3}, "P 3p": {"electrons_per_atom": 3.6, "centre_eV": -4.59, "lower_mark_eV": -6.7, "upper_mark_eV": -0.8}}, "states_at_the_fermi_level_per_eV_per_atom": 0.16, "mean_states_per_eV_per_atom_in_ranges_from_the_fermi_level": {"−1.5 to 0 eV": 0.65, "−0.3 to 0 eV": 0.27, "0 to 0.3 eV": 0.32, "0 to 1.5 eV": 0.34}, "shares_at_the_fermi_level_percent": {"Pd 4d": 41, "Ba 5d": 17, "P 3p": 13, "Cu 3d": 3, "the rest": 26}, "states_at_the_fermi_level_per_eV_per_atom_of_its_element": {"Ba 5d": 0.13, "Pd 4d": 0.11, "Cu 3d": 0.055, "P 3p": 0.2}}, "ground_state": {"method": "r²SCAN", "program": "our DFT code", "energy_above_hull_meV_per_atom": 89, "magnetic_order": "none"}, "notes_on_the_results": {"notes": ["Within 1.5 eV of the Fermi level the density of states, per eV and atom and averaged over about 0.1 eV, is highest (1.31) at −1.40 eV. Within 1.5 eV of the Fermi level it is lowest (0.045) at +0.95 eV."]}, "run_times": {"this_property": ["Our DFT code, r²SCAN single point with density of states, 2 runs (10 atoms, 7×7×7 k-mesh, 12×12×12 k-mesh for the density of states): 34 to 46 s each on 16 vCPUs (Intel Xeon).", "Of these, the runs added for the analysis of the shells (methods run: r²SCAN) used 12 vCPU-minutes.", "Of these, the runs added for the analysis of the Fermi level (methods run: r²SCAN) used 9.1 vCPU-minutes.", "A calculation may also rest on runs that weren't added for it."]}}